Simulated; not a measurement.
{"formula": "Sb2S3", "space_group": "Pnma", "property": "the gap and the moments in a hybrid functional", "method": {"name": "a hybrid functional, starting from the crystal as relaxed in r²SCAN+rVV10", "program": "dft", "settings": {"hybrid": "PBE0"}, "run_in": "PBE0", "as_run": ["The DFT code calculated the crystal as relaxed in r²SCAN+rVV10, with no atom moved, in PBE0, which has 25% exact exchange at every range, with the rest of exchange and correlation from PBE."], "in_general": "Bands and any moments are made self-consistent in the hybrid from the ground state's magnetic order, with atoms held and without spin–orbit coupling. The less a crystal screens, the more exact exchange it needs. In our tests against 125 nonmagnetic solids' measured gaps, HSE06 was mostly nearer where PBE0 gave under 5 eV, which averaged 0.5 too wide. PBE0 was nearer above. Beyond 6.5 eV both fell short. The DFT code gives the levels and the moments, and our own scripts find the band edges among them."}, "notes": ["The DFT code calculated the crystal as relaxed in r²SCAN+rVV10, with no atom moved, in PBE0, which has 25% exact exchange at every range, with the rest of exchange and correlation from PBE."], "values": {"band_gap_by_PBE0_in_eV": 2.44}, "structure": {"cell": {"a": 11.479, "b": 3.842, "c": 11.214}, "sites": [["Sb", "4c", 0.0289, 0.25, 0.1732], ["Sb", "4c", 0.3526, 0.25, 0.965], ["S", "4c", 0.0496, 0.25, 0.6223], ["S", "4c", 0.2046, 0.25, 0.3091], ["S", "4c", 0.376, 0.25, 0.5608]], "relaxed_in": "r²SCAN+rVV10", "starting_structure": "a measured one from the Crystallography Open Database"}, "notes_on_the_results": {"notes": ["Band gap (PBE0): 2.44 eV, indirect, from Γ to the zone-boundary point k = (0, 0, 0.5). At their nearest, the two edges' k-points lie 0.28 Å⁻¹ apart. The least direct gap is 2.57 eV, at Γ. r²SCAN+rVV10's own gap is 1.47 eV, and its least direct gap is 1.60 eV. Here k is in the reciprocal axes of the conventional cell."]}, "run_times": {"this_calculation": ["PBE0 single point with band energies (20 atoms, 32 k-points, bands at 1 k-point): 72 s on 32 vCPUs (Intel Xeon)."]}}